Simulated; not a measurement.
{"formula": "PuIrSn", "space_group": "P-62m", "property": "Mössbauer parameters", "of": {"nucleus": "119Sn"}, "method": {"name": "r²SCAN", "program": "dft", "known_error": "In our tests its isomer shifts missed 27 measured ones by 0.12 mm/s on average, and its splittings were typically a quarter off, and too large for tin(II)."}, "notes": ["The parameters are for atoms at rest. Velocities are for the γ ray of 23.87 keV. The splitting has the sign of eQVzz, for the excited level's tabulated quadrupole moment Q of −132 mb (Stone, IAEA, INDC(NDS)-0833, 2021).", "The hyperfine field rests on the calculated magnetic order, leaves out its orbital and dipolar parts, and isn't given as a value. At Sb in Pd₂MnSb it was 15% too large (Phys. Rev. C 13, OSTI 7362589).", "The isomer shift is against CaSnO₃ or SnO₂, from the density at the nucleus by a straight line that is fitted to the measured shifts of 27 sites. How well it ranks similar crystals hasn't been tested.", "Spin–orbit coupling is left out, which can move the gradients at and beside Pu, Ir and Sn. In our tests it moved some heavy elements' by next to nothing, and Bi's in Bi₂Se₃ by over half.", "The gradients are those of the magnetic state, whose order, uneven filling of the orbitals or slight distortion can give a site a gradient or an asymmetry that the structure's symmetry forbids.", "Where the asymmetry is near 1, the signs and Vzz's axis say little.", "A range runs over a site's atoms, which the magnetic state makes differ.", "The remaining notes are on the crystal's structure and ground state.", "A partly filled 5f shell has several states in r²SCAN, and a calculation can end in one that is up to 0.1 eV per atom above the lowest, with another gap and another ranking of the magnetic orders. In our tests, r²SCAN's volumes for metals with moments on plutonium ran from 6% too small to 10% too large.", "The ground state's moments on plutonium are the spins alone, without the orbital moments that spin–orbit coupling brings. The real moments on plutonium, and their order, may be quite different, and in many such metals they vanish.", "DFT can miss strong correlation in the 5f bands of plutonium, so the real states at the Fermi level may be quite different.", "r²SCAN can give a metal moments that are too large, or that the real one lacks, and can choose the wrong order."], "caution": "The crystal's structure or ground state is in some doubt; see the notes after the results.", "structure": {"cell": {"a": 7.402, "c": 4.068}, "sites": [["Pu", "3f", 0.4131, 0, 0], ["Ir", "1a", 0, 0, 0], ["Ir", "2d", "1/3", "2/3", 0.5], ["Sn", "3g", 0.7468, 0, 0.5]], "relaxed_in": "r²SCAN", "starting_structure": "a calculated one from the Open Quantum Materials Database"}, "values": {"sites": {"Sn": {"isomer_shift_mm_per_s": 1.66, "quadrupole_splitting_mm_per_s": {"from": 0.5, "to": 0.6}, "Vzz_1e21_V_per_m2": {"from": -6.51, "to": -5.65}, "asymmetry": {"from": 0.64, "to": 0.86}, "Vzz_axis": "along c", "contact_hyperfine_field_T": null}}}, "ground_state": {"method": "r²SCAN", "program": "dft", "energy_above_hull_meV_per_atom": 0, "magnetic_order": "antiferromagnetic"}, "notes_on_the_results": {"notes": ["At Sn the calculation gives a contact hyperfine field of zero.", "By Löwdin's projections, Sn's valence shell holds 1.20 s and 2.63 p electrons, of which the p orbital along the axis of Vzz holds 0.93 electrons, and the two across it 0.85 each on average. These counts move charge from anions to cations, so they compare only between sites with like neighbours, and to about 0.03 electron. In our tests an imbalance of under 0.2 electron followed the gradient poorly. In a few test crystals an s electron was worth about +3.6 mm/s of shift, and a p electron −0.4.", "The remaining notes are on the crystal's structure and ground state.", "In its magnetic order, a distortion shifts atoms by up to 0.02 Å, which is averaged out in the structure that is given."]}, "run_times": {"this_property": ["r²SCAN single point with electric field gradients, 2 runs (18 atoms, spin-polarised): 2.2 min (240 k-points) and 6.4 min (576 k-points) on 16 vCPUs (Intel Xeon).", "r²SCAN single point (18 atoms, 240 k-points, spin-polarised): 4.0 min on 16 vCPUs (Intel Xeon).", "Together these used 3.4 vCPU-hours."]}}